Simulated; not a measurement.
{"material": "Tl(0001) on Re-ended ReB₂(0001) (rhenium diboride structure)", "family": "metal films on borides", "design": {"metal": "Tl(0001)", "substrate": "ReB2(0001):Re"}, "interface": "Tl(0001) on Re-ended ReB₂(0001) (rhenium diboride structure)", "metal_structure": "hcp", "model": "A clean film on a clean face, at 0 K. It is strained to a common cell with at least six of its atoms to a layer, and never to a smaller one or a multiple of that, even where the two lattices match, so it usually meets the face at many different sites. The work of adhesion is the work to part them, or twice the metal's surface energy if that is less. The contact angle follows from it by the Young–Dupré equation.", "method": "r²SCAN+rVV10 with PAW at 450 eV, in the DFT code. The learned potential PET-MAD searched for the face's reconstruction and the film's placing, and DFT relaxed the lowest that it found, with the ceramic's lower half held and the film's outer layers rigid. There is no dipole correction. Each material's crystal and surface energy, and an insulator's band edges, were calculated once beforehand, and aren't among this design's timed runs.", "check_against_measurements": {"summary": "The work of adhesion was compared with published wetting, mostly read at second hand (Samsonov 1973, Passerone 2006 and 2007, and others). Nearly all is of liquid drops, whose works were divided by 0.78, the median ratio of the liquids' measured tensions to the calculated surface energies. On 18 pairs, changes were 1.21 J/m² off, against 1.36 for predicting none. All 18 were calculated to wet fully, though 13 were measured at over 90°, perhaps on oxidised faces. Each value is then twice the metal's surface energy, whatever the substrate. With one disputed pair, Cu on TiB₂, the method is no better than predicting no change. The height is unchecked. Those pairs are all on TiB₂, ZrB₂ and HfB₂, so the other borides are unchecked, as are films of Sb, Bi and compounds.", "properties": {"work of adhesion": {"bar": "missed, with an error in a change of 1.21 J/m² where at most 0.45 was allowed, and 55% of signs right where 80% were needed", "least_change_taken_as_resolved": "1.3 J/m²"}}}, "warnings": ["This face's ending names its highest atoms, or an ionic crystal's highest cation, which needn't make up its whole outer plane."], "work_of_adhesion_J_per_m2": 0.94, "work_to_part_J_per_m2": 2.17, "work_to_part_before_sides_relax_J_per_m2": 2.27, "work_to_part_by_PET_MAD_J_per_m2": 2.19, "given_back_as_sides_relax_J_per_m2": {"film": 0.09, "ceramic": 0.02}, "contact_angle_degrees": 0, "metal_surface_energy_J_per_m2": 0.47, "ceramic_surface_energy_mean_of_both_faces_J_per_m2": 4.27, "first_layer_above_highest_ceramic_atom_angstrom": 2.52, "first_layer_to_nearest_ceramic_atom": {"Tl–Re": {"least_angstrom": 2.79, "mean_angstrom": 2.86, "film_atoms": 9, "film_atoms_near_the_least": 9, "near_means_within_angstrom": 0.35}, "Tl–B": {"least_angstrom": 3.93, "mean_angstrom": 4.07, "film_atoms": 9, "film_atoms_near_the_least": 9, "near_means_within_angstrom": 0.35}}, "in_the_top_angstrom_of_a_cell_of_the_bare_face": "1 Re", "area_angstrom2": 94.5, "film_principal_strains": [-0.002, -0.002], "angle_as_laid_between_film_shortest_in_plane_bond_and_face_shortest_repeat_degrees": 13.9, "k_mesh": [3, 3, 1], "crystals": ["ReB₂ is indexed in P63/mmc, with a = 2.897 Å, c = 7.457 Å, as DFT relaxed it. It started from the Crystallography Open Database's entry 2310090, which PET-MAD relaxed first."], "structure_relaxed_by_PET_MAD": {"cell_angstrom": [[-2.897, 10.036, 0.0], [-10.14, 2.509, 0.0], [0.0, 0.0, 34.811]], "elements": ["Re", "Re", "Re", "Re", "Re", "Re", "Re", "Re", "Re", "Re", "Re", "Re", "Re", "B", "B", "B", "B", "B", "B", "B", "B", "B", "B", "B", "B", "B", "B", "B", "B", "B", "B", "B", "B", "B", "B", "B", "B", "B", "B", "Re", "Re", "Re", "Re", "Re", "Re", "Re", "Re", "Re", "Re", "Re", "Re", "Re", "B", "B", "B", "B", "B", "B", "B", "B", "B", "B", "B", "B", "B", "B", "B", "B", "B", "B", "B", "B", "B", "B", "B", "B", "B", "B", "Re", "Re", "Re", "Re", "Re", "Re", "Re", "Re", "Re", "Re", "Re", "Re", "Re", "B", "B", "B", "B", "B", "B", "B", "B", "B", "B", "B", "B", "B", "B", "B", "B", "B", "B", "B", "B", "B", "B", "B", "B", "B", "B", "Re", "Re", "Re", "Re", "Re", "Re", "Re", "Re", "Re", "Re", "Re", "Re", "Re", "B", "B", "B", "B", "B", "B", "B", "B", "B", "B", "B", "B", "B", "B", "B", "B", "B", "B", "B", "B", "B", "B", "B", "B", "B", "B", "Tl", "Tl", "Tl", "Tl", "Tl", "Tl", "Tl", "Tl", "Tl", "Tl", "Tl", "Tl", "Tl", "Tl", "Tl", "Tl", "Tl", "Tl", "Tl", "Tl", "Tl", "Tl", "Tl", "Tl", "Tl", "Tl", "Tl", "Tl", "Tl", "Tl", "Tl", "Tl", "Tl", "Tl", "Tl", "Tl"], "positions_angstrom": [[-2.893, 6.654, 18.304], [-10.172, 9.172, 18.29], [-7.258, 9.188, 18.298], [-1.461, 4.134, 18.274], [-8.728, 6.709, 18.275], [-5.826, 6.688, 18.304], [-10.103, 4.188, 18.276], [-7.246, 4.205, 18.291], [-4.339, 4.165, 18.297], [-11.593, 11.708, 18.297], [-5.802, 1.665, 18.313], [-2.869, 1.652, 18.29], [-4.332, 9.213, 18.304], [-4.359, 5.847, 16.876], [-11.602, 8.338, 16.86], [-8.704, 8.37, 16.856], [-2.908, 3.324, 16.855], [-10.144, 5.847, 16.844], [-7.257, 5.865, 16.862], [-1.431, 0.83, 16.861], [-8.679, 3.338, 16.857], [-5.799, 3.339, 16.872], [-2.897, 8.347, 16.875], [-10.145, 10.863, 16.873], [-7.245, 10.866, 16.874], [-5.793, 8.365, 16.876], [-2.905, 6.681, 16.151], [-10.151, 9.196, 16.143], [-7.247, 9.199, 16.148], [-1.456, 4.17, 16.134], [-8.698, 6.694, 16.136], [-5.798, 6.692, 16.152], [-10.134, 4.175, 16.135], [-7.241, 4.181, 16.144], [-4.351, 4.173, 16.147], [-11.588, 11.702, 16.147], [-5.798, 1.667, 16.156], [-2.898, 1.66, 16.143], [-4.343, 9.192, 16.152], [-4.35, 5.851, 14.635], [-11.594, 8.358, 14.627], [-8.695, 8.364, 14.626], [-2.901, 3.338, 14.625], [-10.141, 5.851, 14.619], [-7.244, 5.854, 14.628], [-1.447, 0.83, 14.628], [-8.688, 3.34, 14.626], [-5.796, 3.34, 14.632], [-2.898, 8.357, 14.635], [-10.141, 10.869, 14.632], [-7.245, 10.869, 14.632], [-5.794, 8.362, 14.635], [-2.901, 6.687, 13.114], [-10.144, 9.197, 13.111], [-7.244, 9.198, 13.113], [-1.452, 4.178, 13.109], [-8.693, 6.689, 13.109], [-5.796, 6.689, 13.114], [-10.141, 4.178, 13.109], [-7.244, 4.18, 13.112], [-4.349, 4.179, 13.113], [-11.591, 11.705, 13.113], [-5.797, 1.67, 13.113], [-2.899, 1.668, 13.111], [-4.347, 9.196, 13.114], [-4.348, 5.853, 12.399], [-11.592, 8.362, 12.396], [-8.694, 8.363, 12.395], [-2.9, 3.343, 12.395], [-10.142, 5.853, 12.393], [-7.244, 5.853, 12.396], [-1.45, 0.834, 12.396], [-8.693, 3.343, 12.396], [-5.796, 3.344, 12.398], [-2.899, 8.361, 12.399], [-10.142, 10.871, 12.398], [-7.245, 10.871, 12.398], [-5.796, 8.362, 12.399], [-2.897, 6.691, 10.878], [-10.14, 9.2, 10.878], [-7.243, 9.2, 10.878], [-1.449, 4.182, 10.878], [-8.692, 6.691, 10.878], [-5.794, 6.691, 10.878], [-10.14, 4.182, 10.878], [-7.243, 4.182, 10.878], [-4.346, 4.182, 10.878], [-11.589, 11.709, 10.878], [-5.794, 1.673, 10.878], [-2.897, 1.673, 10.878], [-4.346, 9.2, 10.878], [-4.346, 5.854, 9.368], [-11.589, 8.363, 9.368], [-8.691, 8.363, 9.368], [-2.897, 3.345, 9.368], [-10.14, 5.854, 9.368], [-7.243, 5.854, 9.368], [-1.448, 0.836, 9.368], [-8.691, 3.345, 9.368], [-5.794, 3.345, 9.368], [-2.897, 8.363, 9.368], [-10.14, 10.872, 9.368], [-7.243, 10.872, 9.368], [-5.794, 8.363, 9.368], [-2.897, 6.69, 8.676], [-10.14, 9.2, 8.676], [-7.243, 9.2, 8.676], [-1.448, 4.182, 8.676], [-8.691, 6.69, 8.676], [-5.794, 6.69, 8.676], [-10.14, 4.182, 8.676], [-7.243, 4.182, 8.676], [-4.345, 4.182, 8.676], [-11.588, 11.709, 8.676], [-5.794, 1.672, 8.676], [-2.897, 1.672, 8.676], [-4.345, 9.2, 8.676], [-4.345, 5.854, 7.167], [-11.588, 8.363, 7.167], [-8.691, 8.363, 7.167], [-2.896, 3.345, 7.167], [-10.14, 5.854, 7.167], [-7.242, 5.854, 7.167], [-1.448, 0.836, 7.167], [-8.691, 3.345, 7.167], [-5.794, 3.345, 7.167], [-2.896, 8.363, 7.167], [-10.14, 10.872, 7.167], [-7.242, 10.872, 7.167], [-5.794, 8.363, 7.167], [-4.345, 7.526, 5.5], [-11.588, 10.036, 5.5], [-8.691, 10.036, 5.5], [-2.896, 5.017, 5.5], [-10.139, 7.526, 5.5], [-7.242, 7.526, 5.5], [-1.448, 2.508, 5.5], [-8.691, 5.017, 5.5], [-5.794, 5.017, 5.5], [-13.037, 12.545, 5.5], [-7.242, 2.508, 5.5], [-4.345, 2.508, 5.5], [-5.794, 10.036, 5.5], [-5.793, 6.69, 5.547], [-2.896, 6.69, 5.547], [-10.139, 9.199, 5.547], [-4.345, 4.181, 5.547], [-1.448, 4.181, 5.547], [-8.691, 6.69, 5.547], [-2.896, 1.672, 5.547], [-10.139, 4.181, 5.547], [-7.242, 4.181, 5.547], [-4.345, 9.199, 5.547], [-11.588, 11.708, 5.547], [-5.793, 1.672, 5.547], [-7.242, 9.199, 5.547], [-10.308, 12.84, 20.796], [-6.917, 12.477, 20.796], [-13.93, 14.004, 20.917], [-8.88, 9.744, 20.802], [-5.82, 8.776, 20.813], [-12.69, 10.692, 20.809], [-10.9, 16.056, 20.907], [-7.55, 15.651, 20.818], [-14.188, 17.608, 20.916], [-11.221, 14.458, 23.699], [-7.866, 13.788, 23.635], [-14.611, 15.537, 23.711], [-10.206, 11.149, 23.611], [-6.822, 10.462, 23.572], [-13.647, 12.073, 23.661], [-12.113, 17.911, 23.666], [-8.815, 17.085, 23.63], [-15.599, 18.836, 23.65], [-9.629, 13.326, 26.553], [-6.249, 12.49, 26.553], [-13.01, 14.162, 26.553], [-8.664, 9.981, 26.553], [-5.284, 9.144, 26.553], [-12.044, 10.817, 26.553], [-10.595, 16.672, 26.553], [-7.215, 15.835, 26.553], [-13.975, 17.508, 26.553], [-11.078, 14.72, 29.311], [-7.698, 13.884, 29.311], [-14.458, 15.556, 29.311], [-10.112, 11.375, 29.311], [-6.732, 10.538, 29.311], [-13.492, 12.211, 29.311], [-12.044, 18.066, 29.311], [-8.664, 17.229, 29.311], [-15.424, 18.902, 29.311]]}, "structure_relaxed_by_DFT": {"cell_angstrom": [[-2.897, 10.036, 0.0], [-10.14, 2.509, 0.0], [0.0, 0.0, 34.811]], "elements": ["Re", "Re", "Re", "Re", "Re", "Re", "Re", "Re", "Re", "Re", "Re", "Re", "Re", "B", "B", "B", "B", "B", "B", "B", "B", "B", "B", "B", "B", "B", "B", "B", "B", "B", "B", "B", "B", "B", "B", "B", "B", "B", "B", "Re", "Re", "Re", "Re", "Re", "Re", "Re", "Re", "Re", "Re", "Re", "Re", "Re", "B", "B", "B", "B", "B", "B", "B", "B", "B", "B", "B", "B", "B", "B", "B", "B", "B", "B", "B", "B", "B", "B", "B", "B", "B", "B", "Re", "Re", "Re", "Re", "Re", "Re", "Re", "Re", "Re", "Re", "Re", "Re", "Re", "B", "B", "B", "B", "B", "B", "B", "B", "B", "B", "B", "B", "B", "B", "B", "B", "B", "B", "B", "B", "B", "B", "B", "B", "B", "B", "Re", "Re", "Re", "Re", "Re", "Re", "Re", "Re", "Re", "Re", "Re", "Re", "Re", "B", "B", "B", "B", "B", "B", "B", "B", "B", "B", "B", "B", "B", "B", "B", "B", "B", "B", "B", "B", "B", "B", "B", "B", "B", "B", "Tl", "Tl", "Tl", "Tl", "Tl", "Tl", "Tl", "Tl", "Tl", "Tl", "Tl", "Tl", "Tl", "Tl", "Tl", "Tl", "Tl", "Tl", "Tl", "Tl", "Tl", "Tl", "Tl", "Tl", "Tl", "Tl", "Tl", "Tl", "Tl", "Tl", "Tl", "Tl", "Tl", "Tl", "Tl", "Tl"], "positions_angstrom": [[-2.899, 6.671, 18.277], [-10.164, 9.19, 18.266], [-7.262, 9.194, 18.267], [-1.452, 4.153, 18.256], [-8.713, 6.708, 18.256], [-5.816, 6.7, 18.276], [-10.118, 4.193, 18.257], [-7.239, 4.203, 18.271], [-4.336, 4.169, 18.27], [-11.589, 11.721, 18.269], [-5.796, 1.67, 18.282], [-2.879, 1.661, 18.268], [-4.334, 9.21, 18.276], [-4.357, 5.852, 16.86], [-11.598, 8.351, 16.85], [-8.702, 8.375, 16.844], [-2.904, 3.333, 16.845], [-10.14, 5.854, 16.837], [-7.252, 5.865, 16.85], [-1.436, 0.836, 16.849], [-8.679, 3.346, 16.848], [-5.798, 3.343, 16.861], [-2.894, 8.356, 16.858], [-10.14, 10.872, 16.86], [-7.244, 10.875, 16.86], [-5.793, 8.372, 16.857], [-2.904, 6.687, 16.134], [-10.15, 9.202, 16.126], [-7.245, 9.203, 16.126], [-1.454, 4.176, 16.119], [-8.695, 6.697, 16.118], [-5.796, 6.696, 16.134], [-10.134, 4.18, 16.119], [-7.239, 4.187, 16.128], [-4.349, 4.179, 16.128], [-11.588, 11.708, 16.128], [-5.796, 1.672, 16.136], [-2.896, 1.664, 16.126], [-4.343, 9.197, 16.132], [-4.35, 5.853, 14.61], [-11.592, 8.36, 14.606], [-8.695, 8.37, 14.604], [-2.902, 3.34, 14.604], [-10.141, 5.854, 14.6], [-7.246, 5.858, 14.607], [-1.445, 0.836, 14.606], [-8.686, 3.344, 14.604], [-5.796, 3.343, 14.609], [-2.896, 8.361, 14.61], [-10.139, 10.873, 14.608], [-7.245, 10.874, 14.608], [-5.795, 8.367, 14.61], [-2.899, 6.69, 13.104], [-10.142, 9.201, 13.102], [-7.243, 9.202, 13.102], [-1.45, 4.18, 13.1], [-8.692, 6.693, 13.1], [-5.795, 6.693, 13.104], [-10.138, 4.181, 13.1], [-7.241, 4.184, 13.102], [-4.347, 4.182, 13.102], [-11.588, 11.709, 13.102], [-5.794, 1.673, 13.102], [-2.896, 1.671, 13.102], [-4.344, 9.199, 13.103], [-4.347, 5.855, 12.375], [-11.59, 8.364, 12.372], [-8.692, 8.365, 12.371], [-2.898, 3.345, 12.371], [-10.14, 5.855, 12.369], [-7.242, 5.856, 12.372], [-1.447, 0.836, 12.372], [-8.69, 3.345, 12.371], [-5.794, 3.346, 12.373], [-2.897, 8.363, 12.375], [-10.14, 10.873, 12.373], [-7.243, 10.873, 12.372], [-5.794, 8.364, 12.374], [-2.897, 6.691, 10.878], [-10.14, 9.2, 10.878], [-7.243, 9.2, 10.878], [-1.449, 4.182, 10.878], [-8.692, 6.691, 10.878], [-5.794, 6.691, 10.878], [-10.14, 4.182, 10.878], [-7.243, 4.182, 10.878], [-4.346, 4.182, 10.878], [-11.589, 11.709, 10.878], [-5.794, 1.673, 10.878], [-2.897, 1.673, 10.878], [-4.346, 9.2, 10.878], [-4.346, 5.854, 9.368], [-11.589, 8.363, 9.368], [-8.691, 8.363, 9.368], [-2.897, 3.345, 9.368], [-10.14, 5.854, 9.368], [-7.243, 5.854, 9.368], [-1.448, 0.836, 9.368], [-8.691, 3.345, 9.368], [-5.794, 3.345, 9.368], [-2.897, 8.363, 9.368], [-10.14, 10.872, 9.368], [-7.243, 10.872, 9.368], [-5.794, 8.363, 9.368], [-2.897, 6.69, 8.676], [-10.14, 9.2, 8.676], [-7.243, 9.2, 8.676], [-1.448, 4.182, 8.676], [-8.691, 6.69, 8.676], [-5.794, 6.69, 8.676], [-10.14, 4.182, 8.676], [-7.243, 4.182, 8.676], [-4.345, 4.182, 8.676], [-11.588, 11.709, 8.676], [-5.794, 1.672, 8.676], [-2.897, 1.672, 8.676], [-4.345, 9.2, 8.676], [-4.345, 5.854, 7.167], [-11.588, 8.363, 7.167], [-8.691, 8.363, 7.167], [-2.896, 3.345, 7.167], [-10.14, 5.854, 7.167], [-7.242, 5.854, 7.167], [-1.448, 0.836, 7.167], [-8.691, 3.345, 7.167], [-5.794, 3.345, 7.167], [-2.896, 8.363, 7.167], [-10.14, 10.872, 7.167], [-7.242, 10.872, 7.167], [-5.794, 8.363, 7.167], [-4.345, 7.526, 5.5], [-11.588, 10.036, 5.5], [-8.691, 10.036, 5.5], [-2.896, 5.017, 5.5], [-10.139, 7.526, 5.5], [-7.242, 7.526, 5.5], [-1.448, 2.508, 5.5], [-8.691, 5.017, 5.5], [-5.794, 5.017, 5.5], [-13.037, 12.545, 5.5], [-7.242, 2.508, 5.5], [-4.345, 2.508, 5.5], [-5.794, 10.036, 5.5], [-5.793, 6.69, 5.547], [-2.896, 6.69, 5.547], [-10.139, 9.199, 5.547], [-4.345, 4.181, 5.547], [-1.448, 4.181, 5.547], [-8.691, 6.69, 5.547], [-2.896, 1.672, 5.547], [-10.139, 4.181, 5.547], [-7.242, 4.181, 5.547], [-4.345, 9.199, 5.547], [-11.588, 11.708, 5.547], [-5.793, 1.672, 5.547], [-7.242, 9.199, 5.547], [-10.246, 12.816, 20.766], [-6.931, 12.492, 20.767], [-13.982, 14.034, 20.867], [-8.856, 9.783, 20.763], [-5.82, 8.775, 20.766], [-12.68, 10.716, 20.768], [-10.948, 15.991, 20.867], [-7.576, 15.656, 20.778], [-14.176, 17.669, 20.867], [-11.173, 14.491, 23.669], [-7.824, 13.826, 23.624], [-14.558, 15.566, 23.656], [-10.191, 11.181, 23.595], [-6.773, 10.5, 23.558], [-13.617, 12.112, 23.6], [-12.077, 17.931, 23.601], [-8.792, 17.112, 23.591], [-15.579, 18.848, 23.615], [-9.636, 13.317, 26.403], [-6.256, 12.481, 26.403], [-13.016, 14.153, 26.403], [-8.67, 9.972, 26.403], [-5.29, 9.135, 26.403], [-12.05, 10.808, 26.403], [-10.602, 16.662, 26.403], [-7.222, 15.826, 26.403], [-13.982, 17.499, 26.403], [-11.085, 14.711, 29.161], [-7.704, 13.875, 29.161], [-14.465, 15.547, 29.161], [-10.119, 11.366, 29.161], [-6.739, 10.529, 29.161], [-13.499, 12.202, 29.161], [-12.05, 18.056, 29.161], [-8.67, 17.22, 29.161], [-15.43, 18.893, 29.161]]}, "work_of_adhesion_is_capped": "The calculated work to part is larger than the metal's own work of cohesion, so the work of adhesion is the latter. The work to part is the interface's, and a margin of under about 0.1 J/m² doesn't settle which would break first.", "run_times": ["search of a film's placings with PET-MAD (192 atoms): 81 s on 16 vCPUs (AMD EPYC).", "r²SCAN+rVV10 relaxation of a slab, 5 runs (36 to 192 atoms): 101 to 568 s each on 16 vCPUs (AMD EPYC, Intel Xeon)."]}